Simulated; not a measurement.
{"formula": "NaLiInF5", "space_group": "C2/c", "property": "spin–orbit splittings at the band edges", "method": {"name": "r²SCAN with spin–orbit coupling", "program": "dft", "known_error": "In our tests on 11 semiconductors with no atom heavier than tellurium, r²SCAN's split-off energies were typically 5% under the measured ones (in Carrier and Wei, arXiv:cond-mat/0403409), while its gaps are usually too narrow, and its spin splittings have had only one test against measurement (Sakano et al., arXiv:1205.3005)."}, "notes": ["The bands, and so the gap, were made self-consistent with spin–orbit coupling, with no atom moved.", "The crystal has an inversion, which with time reversal keeps every level twofold, so no band's spins are split.", "Coordinates of k are in the reciprocal axes of the conventional cell.", "The remaining notes are on the crystal's structure and ground state.", "The gap of a halide in r²SCAN is typically 25 to 35% too narrow, by our tests."], "structure": {"cell": {"a": 6.659, "b": 9.284, "c": 7.627, "beta": 112.78}, "sites": [["Na", "4e", 0, 0.3524, 0.25], ["Li", "4e", 0, 0.6866, 0.25], ["In", "4a", 0, 0, 0], ["F", "4e", 0, 0.099, 0.25], ["F", "8f", 0.13, 0.1901, 0.6369], ["F", "8f", 0.1804, 0.4399, 0.9279]], "relaxed_in": "r²SCAN", "starting_structure": "a calculated one from the Alexandria database"}, "values": {"r²SCAN_gap_without_the_coupling_eV": 5.91, "r²SCAN_gap_with_the_coupling_eV": 5.91, "valence_top_at": "zone-boundary point k = (0.5, 0.5, 0)", "conduction_bottom_at": "Γ", "valence_spin_splitting_meV": 0, "valence_spin_splitting_coefficient_α_eV_Å": 0, "conduction_spin_splitting_meV": 0, "conduction_spin_splitting_coefficient_α_eV_Å": 0}, "ground_state": {"method": "r²SCAN", "program": "dft", "energy_above_hull_meV_per_atom": 24, "magnetic_order": "none"}, "notes_on_the_results": {"notes": ["Without the coupling, neither edge is a threefold level that lies clear of the other bands, so no split-off energy is given."]}, "run_times": {"this_property": ["r²SCAN+SOC single point with band energies (16 atoms, 45 k-points, with a search for the band edges over many further k-points): 13 s on 16 vCPUs (Intel Xeon)."]}}